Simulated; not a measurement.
{"material": "amorphous SiO₂/largely crystalline HfO₂ with an oxide layer of 50% Hg and 50% Sc", "family": "dipole layers between amorphous silica and largely crystalline hafnia", "design": {"dopant": "Sc", "codopant": "Hg", "share": 50}, "added_cations_1e14_per_cm2": {"Hg": 3.63, "Sc": 3.63}, "method": "Learned potentials made this structure. NEP89 quenched the two films, and PET-MAD relaxed them, and then, with every mass set to 25 u, melted the middle of the stack at 5000 K, held it at 3200 K for 4.5 ps, cooled it to 1400 K in 9 ps and then to 100 K, and relaxed it. r²SCAN at 500 eV (PAW, Γ point, dipole correction) then relaxed it for up to 12 steps, towards 0.12 eV/Å. Atoms tagged 0 stayed where the potentials put them, and those tagged 2 moved as one body. The undoped stacks' and crystalline oxides' values were calculated beforehand in the DFT code, with the same PAW files. A threshold shift is the vacuum step of a blank, which is the same stack with a layer of HfO₂, less this stack's.", "check_against_measurements": "This method missed its check: for six elements, differences between mean shifts were 0.32 V off, where 0.25 was allowed and predicting no change gives 0.44. That supports a large change's direction, and not its size. The other quantities are unchecked. No measured shift was compared for Hg. Measured with Sc alone, in other stacks: −0.05 V for a whole film of its oxide, with fixed charge taken out (Adachi et al., ECS Transactions 11(4), 157, 2007).", "limits": "There is no silicon channel, gate metal or fixed charge, and the layer was put at the interface by hand. The potentials have no explicit long-range electrostatics. PET-MAD's energies favour large dipoles more than r²SCAN's do, so it probably exaggerates differences between layers. The slab's free faces can set its gap. The melt's height is fixed by an assumed volume for each oxide, which the added thickness mostly repeats.", "note": "This is one small glass. Its step scatters from glass to glass by 0.6 to 1.2 V, depending on the layer, so only the mean of many is a prediction. A state's shares are as the DFT code divides it among the atoms, and another division would give other shares.", "zero_of_the_shifts": "The blank only adds HfO₂ to HfO₂, which should shift nothing, yet its vacuum step lies 0.26 ± 0.05 V from that of the stack with no layer, for an unknown cause. So the zero of these shifts is unsure by about that much, and those from the blank were mostly more negative than the measured ones.", "left_out_of_the_mean_because": "the gap was under 0.2 eV", "r2SCAN": {"vacuum_step_hafnia_less_silica_eV": -0.706, "slab_gap_eV": 0.05, "highest_filled_state_shares": {"Si": 0.0, "O": 0.95, "Hf": 0.04, "Sc": 0.0, "Hg": 0.01}, "lowest_empty_state_shares": {"Si": 0.0, "O": 0.56, "Hf": 0.03, "Sc": 0.0, "Hg": 0.4}, "threshold_shift_V": -1.226, "largest_force_left_eV_per_angstrom": 0.579, "dopants": {"Hg": {"effective_coordination_number": 1.97, "oxygen_bond_angstrom": 2.05, "share_of_its_oxygens_on_Si": 0.38, "share_of_its_oxygens_on_Hf": 0.38}, "Sc": {"effective_coordination_number": 5.47, "oxygen_bond_angstrom": 2.093, "share_of_its_oxygens_on_Si": 0.27, "share_of_its_oxygens_on_Hf": 0.67}}, "Si_O_Si_bridges": 45, "oxygens_on_one_Si": 6, "O_O_bonds": 0}, "structure_from_the_learned_potentials": {"cell_angstrom": [10.5, 10.5, 29.0], "elements": "Si O O O O Si Si O O O Si O Si O O Si Si O Si Si O O O O O O O Si O O Si O O O O O O O Si O Si Si O O Si O Si O O O O Si O O O O Si O O O Si O O Si O O Si O O Si Si Si O Hf Hf O O O O O O O O Hf O Hf O O O O O Hf O Hf O Hf O O O O O Hf Hf O O Hf Hf O O O O O Hf Hf O O O O Hf Hf O O O O Hf Hf O O O O Hf Hf O O Hf Hf O Hf Hf O O O Hf O Sc O Hg O O Sc Hg O O Sc Sc Hg O O Hg O O O", "tags": "000001011011011100101010101100101100001101100101011011011110000110100100221222121111112221212121122121112212111222111122122112111222222112212211111111111111111111", "positions_angstrom": [[2.89, 8.423, 5.886], [7.888, 6.806, 6.234], [8.286, 2.009, 7.212], [9.665, 8.575, 5.738], [4.387, 8.602, 5.31], [8.503, 0.373, 13.93], [6.776, 9.222, 8.767], [4.189, 3.212, 9.968], [0.163, 4.652, 12.57], [8.072, 8.752, 7.903], [0.004, 9.358, 12.368], [0.236, 5.895, 10.3], [1.938, 3.24, 6.953], [7.123, 10.253, 9.958], [5.99, 2.782, 13.702], [9.168, 5.617, 10.007], [1.843, 8.073, 8.427], [3.144, 2.26, 6.473], [6.619, 6.991, 10.745], [1.388, 6.0, 6.428], [6.296, 1.984, 10.649], [4.971, 0.527, 5.721], [1.614, 9.069, 12.485], [1.742, 9.541, 5.528], [8.747, 4.25, 10.776], [8.966, 5.626, 8.422], [8.208, 6.75, 10.595], [9.55, 3.538, 12.03], [0.643, 9.047, 7.886], [0.4, 2.81, 6.649], [0.347, 1.172, 10.282], [2.182, 4.626, 6.19], [3.997, 8.319, 11.701], [8.677, 3.21, 13.285], [7.006, 9.18, 5.476], [5.868, 2.868, 6.165], [1.496, 6.551, 7.959], [10.315, 5.756, 6.13], [2.431, 8.044, 11.554], [6.152, 7.896, 9.496], [8.16, 8.385, 6.309], [6.759, 0.578, 11.334], [7.971, 0.764, 12.377], [10.125, 0.452, 6.258], [8.85, 5.644, 6.799], [1.962, 1.56, 10.243], [0.329, 9.528, 6.348], [2.075, 8.212, 9.986], [4.987, 1.571, 8.224], [10.249, 2.284, 11.284], [2.106, 6.525, 12.044], [9.874, 1.693, 7.23], [10.461, 10.234, 10.941], [5.541, 10.382, 12.217], [2.157, 7.042, 5.45], [6.564, 7.958, 12.07], [5.267, 8.782, 12.571], [2.138, 4.131, 11.052], [9.749, 7.942, 12.424], [5.635, 9.435, 7.64], [4.702, 1.822, 6.632], [6.578, 3.609, 8.526], [3.113, 8.473, 7.503], [1.172, 5.334, 11.498], [9.972, 10.259, 13.614], [1.97, 3.516, 8.538], [2.577, 3.052, 9.958], [10.328, 1.296, 8.715], [8.047, 4.34, 6.335], [5.551, 2.613, 9.349], [7.188, 3.207, 7.057], [5.518, 9.542, 6.027], [3.464, 2.341, 21.862], [10.463, 0.871, 23.255], [1.489, 8.131, 18.137], [6.959, 2.34, 21.866], [5.209, 4.828, 23.632], [5.214, 7.269, 23.683], [5.148, 8.975, 20.065], [5.215, 10.078, 23.628], [2.947, 6.615, 18.471], [6.054, 2.18, 16.159], [8.461, 8.789, 19.969], [3.417, 10.486, 19.624], [3.553, 3.72, 17.912], [9.697, 4.516, 18.188], [10.46, 4.868, 21.675], [10.458, 7.592, 21.87], [10.469, 10.12, 21.671], [10.146, 2.436, 18.26], [1.716, 10.075, 23.626], [4.822, 7.718, 18.43], [3.461, 4.869, 21.676], [3.474, 4.921, 19.537], [10.462, 2.343, 21.869], [6.821, 4.881, 19.6], [1.875, 8.894, 19.964], [3.462, 7.59, 21.872], [8.71, 4.828, 23.63], [7.991, 6.094, 18.463], [6.966, 7.588, 21.863], [1.79, 2.46, 18.235], [8.799, 7.978, 18.129], [5.241, 6.229, 19.678], [1.716, 2.016, 23.678], [3.464, 0.87, 23.253], [5.21, 2.482, 17.938], [8.708, 7.272, 23.69], [1.183, 1.02, 16.746], [5.024, 8.412, 14.112], [8.587, 3.917, 19.866], [3.468, 10.114, 21.671], [6.962, 6.122, 23.259], [8.71, 3.458, 22.157], [5.167, 3.622, 20.013], [3.437, 9.2, 18.045], [1.933, 8.621, 16.191], [1.85, 3.836, 19.943], [6.961, 0.873, 23.257], [8.711, 8.708, 22.154], [5.352, 0.99, 19.382], [1.709, 4.824, 23.631], [8.716, 10.081, 23.622], [6.25, 4.269, 17.765], [9.66, 0.866, 17.147], [1.711, 8.706, 22.154], [10.188, 9.411, 17.698], [1.916, 1.191, 19.74], [0.992, 4.222, 17.28], [5.21, 2.021, 23.685], [5.211, 3.46, 22.157], [5.215, 8.706, 22.156], [1.706, 7.267, 23.684], [6.962, 10.118, 21.674], [10.457, 6.12, 23.26], [6.919, 10.148, 19.529], [10.466, 6.72, 18.212], [1.712, 3.458, 22.155], [3.459, 6.12, 23.262], [8.112, 7.602, 16.216], [8.71, 2.021, 23.684], [6.963, 4.866, 21.675], [2.898, 10.421, 16.202], [5.424, 7.003, 16.62], [7.134, 5.786, 16.522], [5.736, 5.669, 10.93], [8.556, 6.75, 13.608], [6.674, 8.772, 18.019], [8.642, 4.251, 16.559], [7.628, 3.252, 14.962], [5.888, 4.253, 12.357], [7.256, 10.006, 14.482], [7.282, 5.388, 14.525], [5.28, 1.041, 14.629], [6.369, 8.769, 15.851], [2.141, 5.282, 15.983], [3.361, 0.927, 14.586], [8.803, 1.368, 15.238], [3.572, 6.992, 14.824], [4.976, 10.122, 16.111], [3.493, 1.274, 17.698], [7.996, 0.688, 18.247]]}, "structure_after_r2SCAN": {"cell_angstrom": [10.5, 10.5, 29.0], "elements": "Si O O O O Si Si O O O Si O Si O O Si Si O Si Si O O O O O O O Si O O Si O O O O O O O Si O Si Si O O Si O Si O O O O Si O O O O Si O O O Si O O Si O O Si O O Si Si Si O Hf Hf O O O O O O O O Hf O Hf O O O O O Hf O Hf O Hf O O O O O Hf Hf O O Hf Hf O O O O O Hf Hf O O O O Hf Hf O O O O Hf Hf O O O O Hf Hf O O Hf Hf O Hf Hf O O O Hf O Sc O Hg O O Sc Hg O O Sc Sc Hg O O Hg O O O", "tags": "000001011011011100101010101100101100001101100101011011011110000110100100221222121111112221212121122121112212111222111122122112111222222112212211111111111111111111", "positions_angstrom": [[2.89, 8.423, 5.886], [7.888, 6.806, 6.234], [8.286, 2.009, 7.212], [9.665, 8.575, 5.738], [4.387, 8.602, 5.31], [8.49, 0.845, 13.863], [6.776, 9.222, 8.767], [4.191, 3.28, 9.949], [0.166, 4.725, 12.582], [8.072, 8.752, 7.903], [-0.032, 9.606, 12.418], [0.217, 5.974, 10.319], [1.938, 3.24, 6.953], [7.177, 10.295, 9.901], [6.08, 3.08, 13.66], [9.154, 5.712, 10.0], [1.843, 8.073, 8.427], [3.144, 2.26, 6.473], [6.625, 7.051, 10.677], [1.388, 6.0, 6.428], [6.283, 2.048, 10.612], [4.971, 0.527, 5.721], [1.575, 9.222, 12.533], [1.742, 9.541, 5.528], [8.673, 4.422, 10.872], [8.966, 5.626, 8.422], [8.22, 6.901, 10.522], [9.544, 3.643, 12.028], [0.643, 9.047, 7.886], [0.4, 2.81, 6.649], [0.357, 1.292, 10.266], [2.182, 4.626, 6.19], [3.924, 8.409, 11.756], [8.718, 3.197, 13.297], [7.006, 9.18, 5.476], [5.868, 2.868, 6.165], [1.496, 6.551, 7.959], [10.315, 5.756, 6.13], [2.353, 8.16, 11.58], [6.078, 7.951, 9.481], [8.16, 8.385, 6.309], [6.796, 0.653, 11.234], [8.004, 0.919, 12.249], [10.125, 0.452, 6.258], [8.85, 5.644, 6.799], [1.971, 1.657, 10.297], [0.329, 9.528, 6.348], [2.039, 8.264, 10.001], [4.987, 1.571, 8.224], [10.228, 2.46, 11.18], [2.007, 6.661, 12.121], [9.874, 1.693, 7.23], [10.464, 10.393, 10.974], [5.563, 10.447, 12.063], [2.157, 7.042, 5.45], [6.543, 7.988, 12.01], [5.282, 8.886, 12.458], [2.178, 4.28, 11.028], [9.679, 8.219, 12.432], [5.635, 9.435, 7.64], [4.702, 1.822, 6.632], [6.578, 3.609, 8.526], [3.113, 8.473, 7.503], [1.164, 5.424, 11.513], [9.922, 10.569, 13.637], [1.97, 3.516, 8.538], [2.583, 3.141, 9.972], [10.328, 1.296, 8.715], [8.047, 4.34, 6.335], [5.527, 2.646, 9.32], [7.188, 3.207, 7.057], [5.518, 9.542, 6.027], [3.214, 3.046, 21.72], [10.214, 1.576, 23.114], [1.261, 8.788, 18.129], [6.71, 3.046, 21.725], [4.959, 5.534, 23.49], [4.965, 7.975, 23.541], [4.908, 9.65, 19.885], [4.966, 10.783, 23.487], [2.742, 7.282, 18.307], [6.0, 2.636, 16.165], [8.242, 9.412, 19.826], [3.256, 11.157, 19.488], [3.376, 4.421, 17.764], [9.553, 5.157, 18.175], [10.211, 5.574, 21.533], [10.208, 8.297, 21.728], [10.219, 10.825, 21.529], [10.073, 3.134, 18.135], [1.466, 10.78, 23.484], [4.625, 8.395, 18.27], [3.211, 5.575, 21.535], [3.27, 5.61, 19.416], [10.212, 3.049, 21.727], [6.611, 5.533, 19.482], [1.631, 9.564, 19.853], [3.212, 8.295, 21.731], [8.46, 5.534, 23.489], [7.84, 6.685, 18.345], [6.716, 8.293, 21.722], [1.674, 3.157, 18.059], [8.591, 8.55, 18.035], [5.045, 6.909, 19.48], [1.466, 2.722, 23.537], [3.215, 1.576, 23.112], [5.044, 3.155, 17.839], [8.458, 7.978, 23.548], [1.028, 1.585, 16.669], [5.197, 8.571, 14.038], [8.351, 4.522, 19.733], [3.218, 10.82, 21.53], [6.712, 6.827, 23.117], [8.46, 4.164, 22.016], [4.94, 4.301, 19.856], [3.136, 9.857, 17.877], [1.666, 9.164, 15.894], [1.552, 4.617, 19.656], [6.711, 1.578, 23.116], [8.462, 9.414, 22.013], [5.163, 1.641, 19.239], [1.46, 5.53, 23.489], [8.466, 10.786, 23.481], [6.07, 4.914, 17.622], [9.544, 1.433, 17.143], [1.461, 9.411, 22.013], [10.056, 9.945, 17.575], [1.813, 1.917, 19.57], [0.745, 4.761, 16.892], [4.96, 2.727, 23.543], [4.961, 4.166, 22.015], [4.965, 9.412, 22.014], [1.456, 7.972, 23.543], [6.713, 10.823, 21.532], [10.207, 6.826, 23.119], [6.728, 10.783, 19.417], [10.317, 7.305, 18.163], [1.463, 4.164, 22.013], [3.209, 6.825, 23.12], [7.979, 8.116, 16.103], [8.46, 2.726, 23.542], [6.713, 5.571, 21.534], [2.724, 11.146, 16.037], [5.233, 7.55, 16.504], [7.0, 6.277, 16.381], [5.751, 5.727, 10.766], [8.548, 7.014, 13.565], [6.507, 9.399, 17.864], [8.496, 4.796, 16.554], [7.631, 3.647, 14.963], [5.904, 4.402, 12.222], [7.128, 10.655, 14.468], [7.259, 5.681, 14.422], [5.264, 1.536, 14.619], [6.325, 9.278, 15.722], [1.87, 6.226, 16.049], [3.303, 1.628, 14.493], [8.806, 1.752, 15.271], [3.365, 8.291, 15.114], [4.689, 10.434, 15.882], [3.381, 1.952, 17.464], [7.893, 1.319, 18.227]]}, "run_times": ["melt and quench of 2 cells with the learned potential PET-MAD, 64 runs (162 atoms): 2,800 to 8,957 s each on 4 vCPUs (AMD EPYC, Intel Xeon).", "r²SCAN relaxation, 122 runs (162 atoms): 133 to 1,452 s each on 16 vCPUs (AMD EPYC, Intel Xeon).", "HSE06 single point, 2 runs (162 atoms): 422 to 810 s each on 16 vCPUs (AMD EPYC, Intel Xeon)."]}